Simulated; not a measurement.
{"formula": "RbAgHfTe3", "space_group": "P2_1/m", "property": "electric field gradients and quadrupole couplings", "method": {"name": "r²SCAN+rVV10", "program": "dft", "known_error": "In our tests on 74 crystals, 83 quadrupole couplings of various elements lay typically 10% from the measured ones, and within 25% four times in five, though small ones can be far off."}, "notes": ["The gradients are for atoms at rest. Vzz is the tensor's principal value of largest size. A coupling is the size of eQVzz/h, for the isotope's tabulated quadrupole moment Q (Stone, IAEA, INDC(NDS)-0833, 2021). A site's number counts its element's sites in the structure's order.", "Spin–orbit coupling is left out, which can move the gradients at and beside Hf and Te. In our tests it moved some heavy elements' by next to nothing, and Bi's in Bi₂Se₃ by over half.", "The remaining notes are on the crystal's structure and ground state.", "r²SCAN+rVV10 puts Cu's and Ag's filled d levels too high, so such a compound's gap is typically 0.6 to 1.1 eV too narrow, and can close.", "With spin–orbit coupling a gap in r²SCAN+rVV10 is usually too narrow, so it needn't be nearer the real one than the gap without."], "caution": "Some of these results are doubtful; see the notes after them.", "values": {"sites": {"Rb": {"Vzz_1e21_V_per_m2": -1.85, "asymmetry": 0.06, "Vzz_axis": "at 36° to its shortest bond (to Te)", "isotope": "87Rb", "quadrupole_coupling_size_MHz": 5.98, "highest_NQR_line_MHz": 2.99}, "Ag": {"Vzz_1e21_V_per_m2": -0.8, "asymmetry": 0.83}, "Hf": {"Vzz_1e21_V_per_m2": -10.7, "asymmetry": 0.18, "isotope": "177Hf", "quadrupole_coupling_size_MHz": 869, "highest_NQR_line_MHz": 186}, "Te1": {"Vzz_1e21_V_per_m2": 14.4, "asymmetry": 0.72}, "Te2": {"Vzz_1e21_V_per_m2": 18.3, "asymmetry": 0.45}, "Te3": {"Vzz_1e21_V_per_m2": -8.51, "asymmetry": 0.32}}}, "structure": {"cell": {"a": 8.935, "b": 4.213, "c": 10.881, "beta": 111.42}, "sites": [["Rb", "2e", 0.2425, 0.25, 0.2095], ["Ag", "2e", 0.4283, 0.25, 0.9002], ["Hf", "2e", 0.8052, 0.25, 0.3348], ["Te", "2e", 0.4047, 0.25, 0.6381], ["Te", "2e", 0.7666, 0.25, 0.0657], ["Te", "2e", 0.9522, 0.25, 0.6263]], "relaxed_in": "r²SCAN+rVV10", "starting_structure": "a measured one from the Crystallography Open Database"}, "ground_state": {"method": "r²SCAN+rVV10", "program": "dft", "energy_above_hull_meV_per_atom": 0, "magnetic_order": "none"}, "notes_on_the_results": {"notes": ["Where the asymmetry is near 1, Vzz's sign and axis say little."]}, "run_times": {"this_property": ["r²SCAN+rVV10 single point with electric field gradients (12 atoms, 120 k-points): 18 s on 16 vCPUs (AMD EPYC)."]}}